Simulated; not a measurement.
{"formula": "C5H16CdCl2O9P2", "space_group": "P-1", "property": "orbital make-up of the electronic states", "method": {"name": "r²SCAN+rVV10, with Löwdin's projections of the states", "program": "our DFT code", "known_error": "In our tests on 61 crystals, our DFT code and VASP agreed within 0.05 eV on a centre and 1 point on a share nine times in ten, but another choice of orbitals often changes a share by 10 to 60% of itself, and typically moves a centre by 0.1 eV, or by 0.3 for an early metal's d and 0.7 for a metal's p."}, "notes": ["Our DFT code projects the states on free atoms' orbitals, made orthogonal by Löwdin's method, and our own script averages over energy, so counts and shares are approximate.", "A shell's centre is the mean energy of the middle 80% of its filled states, over all its element's atoms, and its marks are the means around their 10% and 90% points. Its count includes its share of the bonds, so a formally empty shell has one too.", "What a shell has below the lowest energy that is counted, as in the 2s bands of N, O and F, is left out, so its count can be short.", "In our tests against measurement (in arXiv:1505.05245 and arXiv:2007.11150), r²SCAN put the d states of Zn and Cd 1.6 to 3.2 eV too high.", "Energies are from the valence-band top, and states are counted down to −12 eV, or −17 for Cd 4d. A shell may have gaps between its marks, so its centre is a mean and needn't be a level. Weight in a distant band can pull a mark far out, and the centre too.", "The shares of the highest filled and the lowest empty state are means over any states that are degenerate with them. Those within 0.3 eV can differ, since a flatter band nearby can outweigh that state.", "The rest of the states lies in shells that aren't named, such as most elements' outer s, or in no orbital, as between the atoms. At the lowest empty state it is so large that the named shells are a poor description. Most metals' empty p shells aren't projected on, so their neighbours' counts and shares take in part of that weight.", "The remaining notes are on the crystal's structure and ground state.", "The gap in r²SCAN+rVV10 is typically 20 to 30% too narrow, by our tests."], "structure": {"cell": {"a": 7.393, "b": 8.484, "c": 11.646, "alpha": 98.88, "beta": 98.37, "gamma": 90.35}, "sites": [["Cd", "1a", 0, 0, 0], ["Cd", "1e", 0.5, 0.5, 0], ["H", "2i", -0.0156, 0.3198, 0.0475], ["H", "2i", 0.0393, 0.3865, 0.6384], ["H", "2i", 0.0252, 0.8164, 0.5468], ["H", "2i", 0.0255, 0.8075, 0.7939], ["H", "2i", 0.0953, 0.8897, 0.4248], ["H", "2i", 0.1222, 0.5432, 0.4696], ["H", "2i", 0.1524, 0.6932, 0.0701], ["H", "2i", 0.1551, 0.3313, 0.9084], ["H", "2i", 0.1734, 0.4714, 0.8414], ["H", "2i", 0.1951, 0.9226, 0.8086], ["H", "2i", 0.2588, 0.818, 0.5308], ["H", "2i", 0.2593, 0.1303, 0.666], ["H", "2i", 0.3475, 0.926, 0.2254], ["H", "2i", 0.4319, 0.0374, 0.5895], ["H", "2i", 0.4549, 0.2419, 0.6504], ["H", "2i", 0.4863, 0.1749, 0.852], ["C", "2i", 0.0968, 0.6346, 0.4133], ["C", "2i", 0.1204, 0.8001, 0.4829], ["C", "2i", 0.3968, 0.3376, 0.2684], ["C", "2i", 0.4063, 0.1256, 0.6636], ["C", "2i", 0.4937, 0.9133, 0.223], ["P", "2i", 0.227, 0.4854, 0.224], ["P", "2i", 0.4484, 0.1912, 0.1404], ["O", "2i", 0.0418, 0.4028, 0.1916], ["O", "2i", 0.0406, 0.7388, 0.0336], ["O", "2i", 0.0644, 0.9199, 0.8138], ["O", "2i", 0.2318, 0.6201, 0.334], ["O", "2i", 0.244, 0.3868, 0.8727], ["O", "2i", 0.2716, 0.1187, 0.0759], ["O", "2i", 0.3034, 0.5612, 0.1321], ["O", "2i", 0.4305, 0.9346, 0.7977], ["O", "2i", 0.4291, 0.7237, 0.9233], ["Cl", "2i", 0.3085, 0.2345, 0.3729], ["Cl", "2i", 0.394, 0.5599, 0.6625]], "relaxed_in": "r²SCAN+rVV10", "starting_structure": "a measured one from the Crystallography Open Database"}, "values": {"filled_shells": {"Cd 4d": {"electrons_per_atom": 10.0, "centre_eV": -5.51, "lower_mark_eV": -6.5, "upper_mark_eV": -3.2}, "H 1s": {"electrons_per_atom": 0.6, "centre_eV": -4.64, "lower_mark_eV": -8.9, "upper_mark_eV": -1.5}, "C 2p": {"electrons_per_atom": 3.0, "centre_eV": -3.98, "lower_mark_eV": -7.5, "upper_mark_eV": -1.4}, "P 3p": {"electrons_per_atom": 1.3, "centre_eV": -5.3, "lower_mark_eV": -9.8, "upper_mark_eV": -1.8}, "O 2p": {"electrons_per_atom": 5.0, "centre_eV": -3.0, "lower_mark_eV": -7.0, "upper_mark_eV": -0.7}, "Cl 3p": {"electrons_per_atom": 5.1, "centre_eV": -2.18, "lower_mark_eV": -5.7, "upper_mark_eV": -0.4}}, "shares_within_0.3_eV_of_the_valence_band_top_percent": {"Cl 3p": 37, "O 2p": 35, "C 2p": 19, "H 1s": 2, "P 3p": 1, "the rest": 5}, "shares_within_0.3_eV_of_the_conduction_band_bottom_percent": {"Cl 3p": 34, "C 2p": 21, "O 2p": 4, "P 3p": 3, "H 1s": 3, "the rest": 35}, "shares_of_the_highest_filled_state_percent": {"Cl 3p": 40, "O 2p": 35, "C 2p": 18, "P 3p": 2, "H 1s": 1, "Cd 4d": 1, "the rest": 4}, "shares_of_the_lowest_empty_state_percent": {"Cl 3p": 30, "C 2p": 17, "O 2p": 4, "H 1s": 4, "P 3p": 3, "the rest": 42}}, "ground_state": {"method": "r²SCAN+rVV10", "program": "our DFT code", "energy_above_hull_meV_per_atom": 158, "magnetic_order": "none"}, "run_times": {"this_property": ["Our DFT code, r²SCAN+rVV10 single point with density of states (70 atoms, 36 k-points, 280-point k-mesh for the density of states): 3.2 min on 16 vCPUs (AMD EPYC)."]}}